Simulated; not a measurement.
{"formula": "Sc4In2O9", "space_group": "P-3c1", "property": "point defect", "of": {"defect": "Sc vacancy", "site": ["Sc", "4d", "1/3", "2/3", 0.3116]}, "method": {"name": "r²SCAN supercell at one k-point, searched from several starting structures in PBEsol, corrected for its size, and set against HSE06's band edges", "program": "VASP 6.6.1, with our DFT code for the band edges and the permittivity, and pydefect 0.10.1 for the correction", "known_error": "This sort of defect wasn't checked systematically, but donors' levels deeper than 0.1 eV were 0.4 eV from measured ones on average, and anion vacancies' 0.6 eV, and localised holes were up to 0.8 eV too deep; formation energies were 0.5 eV off for Schottky and Frenkel pairs, nearly all in halides, and a like calculation of neutral oxygen vacancies was 0.8 eV off."}, "notes": ["At a charge of −1 or above, the vacancy's holes can bond the anions around it in many ways. So further starting structures brought those anions together, or moved one towards the empty site. The most promising new structures, if any, were also relaxed in r²SCAN, and count where it finds them clearly lower. A still lower one isn't ruled out.", "The remaining notes are on the crystal's structure and ground state.", "The gap in r²SCAN is typically 20 to 30% too narrow, by our tests."], "caution": "Some of these results are doubtful; see the notes after them.", "values": {"host_band_gap_eV": 5.43, "stable_charges": [3, 2, 1, -2, -3], "transition_levels": [{"charges": "+3/+2", "above_valence_band_eV": 0.56, "below_conduction_band_eV": 4.87}, {"charges": "+2/+1", "above_valence_band_eV": 1.22, "below_conduction_band_eV": 4.2}, {"charges": "+1/-2", "above_valence_band_eV": null, "below_conduction_band_eV": null}, {"charges": "-2/-3", "above_valence_band_eV": 1.88, "below_conduction_band_eV": 3.55, "kind": "hole localised at the defect"}], "formation_energy_with_fermi_level_at_valence_band_top_eV": {"+3": 2.6, "+2": 3.15, "+1": 4.38, "0": 5.92, "-1": 7.34, "-2": 8.57, "-3": 10.45}, "formation_energy_with_fermi_level_in_mid_gap_eV": 2.31, "growth_for_these_energies": {"favours_the_defect": "most", "chemical_potentials_from_elements_at_0_K_eV": {"Sc": -7.99}, "in_equilibrium_with": ["the phases into which the crystal would decompose, in its place", "O₂ gas at 1000 K and 1 bar", "solid Sc₂O₃ from the Materials Project"]}, "opposite_growth": {"chemical_potentials_from_elements_at_0_K_eV": {"Sc": -5.04}, "in_equilibrium_with": ["the phases into which the crystal would decompose, in its place", "solid In₂O₃ from the Materials Project", "solid Sc₂O₃ from the Materials Project", "solid InO from Alexandria"], "adds_to_formation_energy_eV": 2.95}, "unpaired_electrons": {"+3": 0, "+2": 1, "+1": 2, "-2": 1, "-3": 0}, "capture_of_a_carrier": {"charge_before": -2, "captures": "electron", "zero_phonon_line_eV": 3.55, "relaxation_energy_eV": 1.18, "mean_phonon_energy_meV": 59, "huang_rhys_factor": 20.2, "classical_barrier_to_nonradiative_capture_eV": 1.18, "emission_peak_if_radiative_eV": 2.37, "emission_width_at_300_K_eV": 0.69}}, "structure": {"cell": {"a": 5.382, "c": 14.412}, "sites": [["Sc", "4d", "1/3", "2/3", 0.022], ["Sc", "4d", "1/3", "2/3", 0.3116], ["In", "4c", 0, 0, 0.1426], ["O", "6f", 0.3069, 0, 0.25], ["O", "12g", 0.0339, 0.3764, 0.9177]], "relaxed_in": "r²SCAN", "starting_structure": "a calculated one from the Alexandria database"}, "ground_state": {"method": "r²SCAN", "program": "our DFT code", "energy_above_hull_meV_per_atom": 45, "magnetic_order": "none"}, "notes_on_the_results": {"notes": ["Charges from +3 to −3 were calculated, in a supercell of 120 atoms whose images lie 10.8 Å apart. There, at one mean-value k-point, away from Γ, VASP relaxed 58 defect structures with PBEsol, and then, with r²SCAN, the best at each charge that the defect held. A relaxation stops, often at its first step in the second functional, once it is predicted to gain under 4 meV more in the first or 8 meV in the second, and that gain is counted. One that runs out of steps may have up to 50 meV left. The size correction (after Kumagai and Oba) uses a static permittivity of 15.8 to 17.3 by axis. Of two sites it is on the one that is lowest at a charge of −3, by 0.43 eV in PBEsol. Its other charges were started only there, and on another site its levels may differ.", "Aligned by the mean electrostatic potential, HSE06's valence-band top lies 0.68 eV below r²SCAN's, and its conduction-band bottom 0.30 eV above r²SCAN's, whose gap is 4.44 eV with the supercell's settings. Unless it is said below, a deep level stays put while those edges move, so its depth changes by that edge's shift.", "The level (+1/−2) isn't settled, since if the localised hole comes out too deep, it comes out too near the valence band. The crossing (+1/−3) doesn't depend on that, and lies 1.52 eV above the valence-band top. At the level (−2/−3) the hole is localised on a single O (one with 2 In and 1 Sc neighbours). Its energy is taken from the orbital that it empties, in the distorted cell with that orbital filled, since r²SCAN would spread it out, and moves with the valence-band top from r²SCAN to HSE06.", "At a charge of −3, its 6 nearest O (at first 2.07 to 2.20 Å away) move about 0.2 Å outwards. At a charge of +1, with two unpaired electrons and 74% of the atoms' spin on two O, one O atom nearby moves 2.0 Å, into the empty site, and then has 1 O at 1.28 Å. At a charge of +2, with one unpaired electron and 88% of the atoms' spin on three O, one O atom nearby moves 2.0 Å, into the empty site, and then has 2 O at 1.33 to 1.40 Å. At a charge of +3, one O atom nearby moves 2.2 Å, into the empty site, and then has 2 O at 1.42 to 1.45 Å, while one other O atom moves 1.3 Å, and 4 atoms have between them formed 3 O–O bonds of 1.42 to 1.48 Å. At a charge of −2 the defect has the localised hole. 76% of its orbital is on one O, with 11% on another O nearby. The first O's bond to Sc, of 1.94 Å, lengthens by 0.18 Å, and its 2 bonds to In, of 2.12 Å, lengthen by 0.08 Å.", "At a charge of −1 it or the atoms near it can rearrange, but the best such structure that was found misses being stable by 0.17 eV where it comes nearest: one O atom nearby moves 1.1 Å, and then has 1 O at 1.51 Å, while one other O atom moves 0.5 Å.", "These energies put the crystal 45 meV per atom above its competing phases of other formulas, so it is taken as level with them, which narrows the chemical potentials' range or fixes them.", "At a charge of −2 the defect can capture an electron from the conduction-band bottom, which frees 3.55 eV. The atoms then move, by 2.3 amu^½ Å in mass-weighted distance, and give 1.18 eV to phonons, so the emission peaks at 2.37 eV. Of that relaxation, 0.32 eV is the correction for the cell's size, mostly for the ions' polarisation beyond it. The motion and its forces are only those within the cell. By the forces that set off that motion, the phonons' mean energy is 59 meV, and so the Huang–Rhys factor is 20. That makes the band 0.62 eV wide at half its height in the cold, and 0.69 eV at 300 K. The two states' parabolas cross 1.2 eV up, which is the classical barrier to capture without light. Any error in HSE06's gap passes into these energies. Stiff modes rule the phonons' mean energy, so the Huang–Rhys factor is a lower bound. The electron is taken from its band's edge, though by this method it first traps itself in this crystal, by perhaps 0.29 eV, which would lower the zero-phonon line by as much. In our tests in GaN, this method's emission peaks were 0.15 to 0.9 eV too low.", "By this method a hole also traps itself in the perfect crystal, by 0.41 eV, so no more than the rest of its depth binds it to the defect.", "These numbers aren't settled, and are only for information. Counted from the valence-band top, the runs put the level (+1/−2) at 1.40 eV.", "O₂ is taken as no richer than at 1000 K and 1 bar, and all else is at 0 K. With the Fermi level less than 1.94 eV below the conduction-band bottom its energy is below zero, so it would form until it had pushed the Fermi level back.", "The level (+3/+2) lies inside r²SCAN's own valence band, and would leave the gap if it moved with that edge to HSE06's. By this method, the last hole at a charge of +3 is bound hardly more deeply, if at all, than one that traps itself in the perfect crystal, which gains 0.41 eV with its self-interaction avoided. So it may belong or pass to the host, and that charge may not be stable. Each charge's spin was chosen at a k-point that splits degenerate levels, and in PBEsol unless another came close there, so a higher one may be the true one. Only the nearest neighbours are listed, so longer bonds may be left out. HSE06 often makes so wide a gap too narrow, by a few tenths of an eV or, in the widest, by over 2 eV, so levels may lie further from one edge or both than is given, and one just inside the true gap may be missed. The edges' error also passes into the formation energies of charged states, and of those with a shallow or localised carrier."]}, "run_times": {"this_property": ["Our DFT code, r²SCAN single point (30 atoms, 36 k-points): 14 s on 4 vCPUs (Intel Xeon).", "Our DFT code, HSE06 single point (30 atoms, 36 k-points): 87 s on 16 vCPUs (AMD EPYC).", "Our DFT code, r²SCAN single point with band energies (30 atoms, 72 k-points, bands at 4 k-points): 19 s on 4 vCPUs (AMD EPYC).", "Our DFT code, r²SCAN DFPT Γ-point phonons, permittivity and Born charges with their ground state (30 atoms, 36 k-points, further k-points of its own for the field's response): 64 s on 16 vCPUs (AMD EPYC).", "pydefect, finite-size charge corrections, 69 runs: 2 to 4 s each on 4 vCPUs, summing to 3.0 min.", "Its runs, timed or not, include those on the perfect crystal, and any on an element, but not those behind its hull of competing phases."]}}